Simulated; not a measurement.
{"formula": "Sr3LaPd8", "space_group": "R3m", "property": "orbital make-up of the electronic states", "method": {"name": "r²SCAN, with Löwdin's projections of the states", "program": "our DFT code", "known_error": "In our tests on 61 crystals, our DFT code and VASP agreed within 0.05 eV on a centre and 1 point on a share nine times in ten, but another choice of orbitals often changes a share by 10 to 60% of itself, and typically moves a centre by 0.1 eV, or by 0.3 for an early metal's d and 0.7 for a metal's p."}, "notes": ["Our DFT code projects the states on free atoms' orbitals, made orthogonal by Löwdin's method, and our own script averages over energy, so counts and shares are approximate.", "A shell's centre is the mean energy of the middle 80% of its filled states, over all its element's atoms, and its marks are the means around their 10% and 90% points. Its count includes its share of the bonds, so a formally empty shell has one too.", "Energies are from the Fermi level, and states are counted down to −12 eV, or −17 for La 5d. A shell may have gaps between its marks, so its centre is a mean and needn't be a level. Weight in a distant band can pull a mark far out, and the centre too.", "Densities of states are of both spins, and are converged to about 5%, except beside narrow peaks and in dips. Those at the Fermi level are averaged over about 0.1 eV, so beside a steep edge they take in its tail.", "The rest of the states lies in shells that aren't named, such as most elements' outer s, or in no orbital, as between the atoms. Most metals' empty p shells aren't projected on, so their neighbours' counts and shares take in part of that weight.", "The empty d shell of Sr is projected on for the shares, and not for the counts.", "The d shells of Sr and La are wide enough to take in part of the neighbours' states, so their weight in the filled states and at the Fermi level can be too high.", "The f shell of La is empty in the free atom, so its count is mixed in from other states, and its weight in the filled states and at the Fermi level depends much on the projection."], "values": {"filled_shells": {"La 5d": {"electrons_per_atom": 2.2, "centre_eV": -2.81, "lower_mark_eV": -4.4, "upper_mark_eV": -0.5}, "La 4f": {"electrons_per_atom": 0.2, "centre_eV": -2.39, "lower_mark_eV": -4.0, "upper_mark_eV": -0.7}, "Pd 4d": {"electrons_per_atom": 9.5, "centre_eV": -2.84, "lower_mark_eV": -4.2, "upper_mark_eV": -1.4}}, "states_at_the_fermi_level_per_eV_per_atom": 0.65, "mean_states_per_eV_per_atom_in_ranges_from_the_fermi_level": {"−1.5 to 0 eV": 0.58, "−0.3 to 0 eV": 0.42, "0 to 0.3 eV": 0.56, "0 to 1.5 eV": 0.53}, "shares_at_the_fermi_level_percent": {"Pd 4d": 32, "Sr 4d": 17, "La 5d": 13, "La 4f": 1, "the rest": 38}, "states_at_the_fermi_level_per_eV_per_atom_of_its_element": {"Sr 4d": 0.44, "La 5d": 1.04, "La 4f": 0.066, "Pd 4d": 0.31}}, "structure": {"cell": {"a": 5.549, "c": 27.211}, "sites": [["Sr", "3a", 0, 0, 0], ["Sr", "3a", 0, 0, 0.1236], ["Sr", "3a", 0, 0, 0.4961], ["La", "3a", 0, 0, 0.6226], ["Pd", "3a", 0, 0, 0.3105], ["Pd", "3a", 0, 0, 0.8105], ["Pd", "9b", 0.1658, 0.8342, 0.895], ["Pd", "9b", 0.1676, 0.8324, 0.3927]], "relaxed_in": "r²SCAN", "starting_structure": "a calculated one from the Alexandria database"}, "ground_state": {"method": "r²SCAN", "program": "our DFT code", "energy_above_hull_meV_per_atom": 13, "magnetic_order": "none"}, "notes_on_the_results": {"notes": ["Within 1.5 eV of the Fermi level the density of states, per eV and atom and averaged over about 0.1 eV, is highest (1.47) at the lower end of that range. Within 1.5 eV of the Fermi level it is lowest (0.20) at +0.55 eV."]}, "run_times": {"this_property": ["Our DFT code, r²SCAN single point with density of states, 2 runs (12 atoms, 8×8×8 k-mesh, 14×14×14 k-mesh for the density of states): 1.7 min each on 16 vCPUs (AMD EPYC).", "Of these, the runs added for the analysis of the shells (methods run: r²SCAN) used 27 vCPU-minutes.", "Of these, the runs added for the analysis of the Fermi level (methods run: r²SCAN) used 27 vCPU-minutes.", "A calculation may also rest on runs that weren't added for it."]}}